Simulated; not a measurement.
{"formula": "Sc2HfNi4Ge2Si2", "space_group": "Immm", "property": "orbital make-up of the electronic states", "method": {"name": "r²SCAN, with Löwdin's projections of the states", "program": "our DFT code", "known_error": "In our tests on 61 crystals, our DFT code and VASP agreed within 0.05 eV on a centre and 1 point on a share nine times in ten, but another choice of orbitals often changes a share by 10 to 60% of itself, and typically moves a centre by 0.1 eV, or by 0.3 for an early metal's d and 0.7 for a metal's p."}, "notes": ["Our DFT code projects the states on free atoms' orbitals, made orthogonal by Löwdin's method, and our own script averages over energy, so counts and shares are approximate.", "A shell's centre is the mean energy of the middle 80% of its filled states, over all its element's atoms, and its marks are the means around their 10% and 90% points. Its count includes its share of the bonds, so a formally empty shell has one too.", "Energies are from the Fermi level, and states are counted down to −12 eV, or −17 for Sc 3d, Hf 5d, Ge 4s, Ge 4p and Si 3p. A shell may have gaps between its marks, so its centre is a mean and needn't be a level. Weight in a distant band can pull a mark far out, and the centre too.", "Densities of states are of both spins, and are converged to about 5%, except beside narrow peaks and in dips. Those at the Fermi level are averaged over about 0.1 eV, so beside a steep edge they take in its tail.", "The rest of the states lies in shells that aren't named, such as most elements' outer s, or in no orbital, as between the atoms. Most metals' empty p shells aren't projected on, so their neighbours' counts and shares take in part of that weight.", "The d shell of Sc is wide enough to take in part of the neighbours' states, so its weight in the filled states and at the Fermi level can be too high.", "These states are calculated without spin–orbit coupling, which would split Hf 5d."], "values": {"filled_shells": {"Sc 3d": {"electrons_per_atom": 2.0, "centre_eV": -2.4, "lower_mark_eV": -7.0, "upper_mark_eV": -0.4}, "Hf 5d": {"electrons_per_atom": 3.2, "centre_eV": -2.69, "lower_mark_eV": -7.4, "upper_mark_eV": -0.5}, "Ni 3d": {"electrons_per_atom": 8.9, "centre_eV": -2.28, "lower_mark_eV": -3.9, "upper_mark_eV": -1.0}, "Ge 4s": {"electrons_per_atom": 1.3, "centre_eV": -9.2, "lower_mark_eV": -11.0, "upper_mark_eV": -5.4}, "Ge 4p": {"electrons_per_atom": 3.2, "centre_eV": -3.22, "lower_mark_eV": -6.3, "upper_mark_eV": -0.9}, "Si 3p": {"electrons_per_atom": 3.2, "centre_eV": -3.83, "lower_mark_eV": -5.9, "upper_mark_eV": -0.9}}, "states_at_the_fermi_level_per_eV_per_atom": 0.54, "mean_states_per_eV_per_atom_in_ranges_from_the_fermi_level": {"−1.5 to 0 eV": 0.76, "−0.3 to 0 eV": 0.49, "0 to 0.3 eV": 0.43, "0 to 1.5 eV": 0.36}, "shares_at_the_fermi_level_percent": {"Ni 3d": 43, "Sc 3d": 18, "Hf 5d": 14, "Si 3p": 12, "Ge 4p": 6, "Ge 4s": 1, "the rest": 6}, "states_at_the_fermi_level_per_eV_per_atom_of_its_element": {"Sc 3d": 0.53, "Hf 5d": 0.83, "Ni 3d": 0.64, "Ge 4s": 0.015, "Ge 4p": 0.19, "Si 3p": 0.36}}, "structure": {"cell": {"a": 3.826, "b": 6.454, "c": 12.75}, "sites": [["Sc", "4i", 0, 0, 0.3723], ["Hf", "2b", 0, 0.5, 0.5], ["Ni", "8l", 0, 0.1962, 0.1815], ["Ge", "4g", 0, 0.2989, 0], ["Si", "4j", 0.5, 0, 0.2175]], "relaxed_in": "r²SCAN", "starting_structure": "a calculated one from the Open Quantum Materials Database"}, "ground_state": {"method": "r²SCAN", "program": "our DFT code", "energy_above_hull_meV_per_atom": 12, "magnetic_order": "none"}, "notes_on_the_results": {"notes": ["Within 1.5 eV of the Fermi level the density of states, per eV and atom and averaged over about 0.1 eV, is highest (1.35) at the lower end of that range. Within 1.5 eV of the Fermi level it is lowest (0.21) at +0.35 eV."]}, "run_times": {"this_property": ["Our DFT code, r²SCAN single point with density of states (11 atoms, 10×10×10 k-mesh, 18×18×18 k-mesh for the density of states): 85 s on 16 vCPUs (AMD EPYC)."]}}